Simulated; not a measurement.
{"formula": "Zr5TaRu4", "space_group": "P4/mmm", "property": "orbital make-up of the electronic states", "method": {"name": "r²SCAN, with Löwdin's projections of the states", "program": "our DFT code", "known_error": "In our tests on 61 crystals, our DFT code and VASP agreed within 0.05 eV on a centre and 1 point on a share nine times in ten, but another choice of orbitals often changes a share by 10 to 60% of itself, and typically moves a centre by 0.1 eV, or by 0.3 for an early metal's d and 0.7 for a metal's p."}, "notes": ["Our DFT code projects the states on free atoms' orbitals, made orthogonal by Löwdin's method, and our own script averages over energy, so counts and shares are approximate.", "A shell's centre is the mean energy of the middle 80% of its filled states, over all its element's atoms, and its marks are the means around their 10% and 90% points. Its count includes its share of the bonds, so a formally empty shell has one too.", "Energies are from the Fermi level, and states are counted down to −12 eV, or −17 for Zr 4d and Ta 5d. A shell may have gaps between its marks, so its centre is a mean and needn't be a level. Weight in a distant band can pull a mark far out, and the centre too.", "Densities of states are of both spins, and are converged to about 5%, except beside narrow peaks and in dips. Those at the Fermi level are averaged over about 0.1 eV, so beside a steep edge they take in its tail.", "The rest of the states lies in shells that aren't named, such as most elements' outer s, or in no orbital, as between the atoms. Most metals' empty p shells aren't projected on, so their neighbours' counts and shares take in part of that weight.", "These states are calculated without spin–orbit coupling, which would split Ta 5d."], "values": {"filled_shells": {"Zr 4d": {"electrons_per_atom": 2.9, "centre_eV": -2.56, "lower_mark_eV": -4.2, "upper_mark_eV": -0.7}, "Ta 5d": {"electrons_per_atom": 4.0, "centre_eV": -1.53, "lower_mark_eV": -3.3, "upper_mark_eV": -0.4}, "Ru 4d": {"electrons_per_atom": 7.4, "centre_eV": -2.67, "lower_mark_eV": -4.1, "upper_mark_eV": -1.4}}, "states_at_the_fermi_level_per_eV_per_atom": 0.43, "mean_states_per_eV_per_atom_in_ranges_from_the_fermi_level": {"−1.5 to 0 eV": 0.72, "−0.3 to 0 eV": 0.45, "0 to 0.3 eV": 0.45, "0 to 1.5 eV": 0.85}, "shares_at_the_fermi_level_percent": {"Zr 4d": 41, "Ru 4d": 20, "Ta 5d": 19, "the rest": 20}, "states_at_the_fermi_level_per_eV_per_atom_of_its_element": {"Zr 4d": 0.35, "Ta 5d": 0.81, "Ru 4d": 0.21}}, "structure": {"cell": {"a": 3.259, "c": 16.88}, "sites": [["Zr", "1a", 0, 0, 0], ["Zr", "2g", 0, 0, 0.194], ["Zr", "2g", 0, 0, 0.387], ["Ta", "1d", 0.5, 0.5, 0.5], ["Ru", "2h", 0.5, 0.5, 0.0966], ["Ru", "2h", 0.5, 0.5, 0.289]], "relaxed_in": "r²SCAN", "starting_structure": "a calculated one from the Alexandria database"}, "ground_state": {"method": "r²SCAN", "program": "our DFT code", "energy_above_hull_meV_per_atom": 39, "magnetic_order": "none"}, "notes_on_the_results": {"notes": ["Within 1.5 eV of the Fermi level the density of states, per eV and atom and averaged over about 0.1 eV, is highest (1.30) at +1.30 eV. Within 1.5 eV of the Fermi level it is lowest (0.43) at the Fermi level."]}, "run_times": {"this_property": ["Our DFT code, r²SCAN single point with density of states (10 atoms, 363 k-points, 1,600-point k-mesh for the density of states): 20 s on 16 vCPUs (AMD EPYC)."]}}